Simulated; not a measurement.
{"formula": "BaCuTe2O7", "space_group": "Ama2", "property": "surface energy and band edges", "of": {"face": "(0 1 0)", "termination": "Ba, with 2 O at 0.82 Å beneath it as cut"}, "method": {"name": "r²SCAN on a slab, with HSE06 for the band edges that are marked so", "program": "dft", "known_error": "Magnets with a gap are untested, and on ten faces of other crystals ionisation energies were on average 0.8 eV too low in r²SCAN and 0.4 eV off in HSE06, and up to 1.7 and 1.1 too low."}, "notes": ["The slab was started in the crystal's magnetic order, and no other was tried at the face.", "The band edges are the crystal's own, and leave out the face's states in the gap.", "The moments are sizes, for each element's outermost atoms, however deep those lie. Each is within a sphere whose radius is about 0.4 of its atom's shortest bond, so a change in that bond at the face changes the value by that alone.", "The cut breaks 20.2 Ba–O (2.85 to 3.00 Å) bonds per nm², for the two new faces together.", "The slab's atoms weren't shaken in DFT, so any distortion that orders the orbitals at the face may have been missed. In our tests with a U on six faces whose ions have a choice of orbitals, shaking lowered two surface energies, by 12 and 23%.", "The slab is bare and stoichiometric. A learned potential (PET-OMat) chose its cut and starting positions, from which r²SCAN relaxed it, with its middle held. A reconstruction may have been missed.", "The values leave out spin–orbit coupling.", "The remaining notes are on the crystal's structure and ground state.", "r²SCAN can choose the wrong magnetic order, or give one to a crystal that really has none."], "caution": "The crystal's structure or ground state is in some doubt; see the notes after the results.", "values": {"surface_energy_J_per_m2": 0.54, "ionisation_energy_eV": 4.52, "electron_affinity_eV": 2.84, "ionisation_energy_hse06_eV": 5.67, "electron_affinity_hse06_eV": 2.02, "gap_at_face_eV": 1.53, "filled_surface_states_above_valence_top_eV": 0.15, "tensile_surface_stress_averaged_over_directions_N_per_m": -0.9, "outer_atoms_move_out_from_slab_middle_A": {"Ba": -0.46}, "moment_within_spheres_of_topmost_atoms_μB": {"Cu": 0.67}, "their_moment_within_spheres_in_the_crystal_μB": {"Cu": 0.67}}, "structure": {"cell": {"a": 5.492, "b": 15.6, "c": 7.226}, "sites": [["Ba", "4b", 0.25, 0.2094, 0], ["Cu", "4b", 0.25, 0.1317, 0.4908], ["Te", "4b", 0.25, 0.4224, 0.7407], ["Te", "4b", 0.25, 0.4289, 0.2448], ["O", "4a", 0, 0, 0.1331], ["O", "4b", 0.25, 0.3665, 0.4991], ["O", "4b", 0.25, 0.4811, 0.9738], ["O", "8c", 0.0023, 0.3435, 0.8109], ["O", "8c", 0.0073, 0.1449, 0.6879]], "relaxed_in": "r²SCAN", "starting_structure": "a measured one from the Crystallography Open Database", "slab": {"atoms": 132, "thickness_A": 23.4, "surface_cell": {"a": 7.23, "b": 10.98, "gamma": 90.0}}}, "ground_state": {"method": "r²SCAN", "program": "dft", "energy_above_hull_meV_per_atom": 0, "magnetic_order": "antiferromagnetic"}, "notes_on_the_results": {"notes": ["Another cut of this face gives 0.65 J/m².", "The remaining notes are on the crystal's structure and ground state.", "Without a U, the gap in r²SCAN of a compound with moments on an open d shell can be several times too narrow."]}, "run_times": {"this_property": ["The learned potential PET-OMat, first guess at the structure, which DFT may not use (44 atoms): 9 s on 4 vCPUs (AMD EPYC).", "The learned potential PET-OMat, screening and relaxations of candidate slabs, 5 runs: from 8 s (at most 96 atoms) to 11 min (at most 200 atoms, 7 faces) on 16 vCPUs (AMD EPYC), summing to 23 min.", "r²SCAN relaxation in a fixed cell, 10 runs (spin-polarised, cell with vacuum): from 1.9 min (88 atoms, 6 k-points, 6 steps) to 50 min (132 atoms, 10 k-points, 11 steps) on 16 vCPUs (Intel Xeon), summing to 2.3 h.", "r²SCAN relaxation in a fixed cell, 2 runs (220 atoms, 10 k-points, spin-polarised, cell with vacuum, 8 steps): 26 to 35 min each on 32 vCPUs (Intel Xeon).", "r²SCAN single point, 16 runs (spin-polarised): from 26 s (44 atoms, 24 k-points) to 12 min (44 atoms, 360 k-points) on 16 vCPUs (Intel Xeon), summing to 55 min.", "r²SCAN single point, 6 runs (spin-polarised, cell with vacuum): from 8.9 min (132 atoms, 35 k-points) to 35 min (220 atoms, 24 k-points) on 32 vCPUs (Intel Xeon), summing to 2.0 h.", "r²SCAN single point with band energies, 4 runs (spin-polarised): from 28 s (44 atoms, 18 k-points, bands at 1 k-point) to 36 min (132 atoms, 12 k-points, bands at 17 k-points, cell with vacuum) on 16 vCPUs (Intel Xeon), summing to 58 min.", "r²SCAN single point with band energies, 2 runs (220 atoms, 24 k-points, bands at 11 k-points, spin-polarised, cell with vacuum): 27 to 30 min each on 32 vCPUs (Intel Xeon).", "HSE06 single point with band energies (44 atoms, 18 k-points, bands at 3 k-points, spin-polarised): 2.6 min on 32 vCPUs (AMD EPYC).", "HSE06 single point, 3 runs (88 atoms, 4 k-points, spin-polarised, cell with vacuum): 7.2 to 8.0 min each on 16 vCPUs (Intel Xeon), summing to 23 min.", "Together these used 207 vCPU-hours.", "These runs were for 6 cuts of its faces together."]}}